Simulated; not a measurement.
{"formula": "BaLaCuTeSe2", "space_group": "Cmcm", "property": "spin–orbit splittings at the band edges", "method": {"name": "r²SCAN with spin–orbit coupling", "program": "dft", "known_error": "In our tests on 11 semiconductors with no atom heavier than tellurium, r²SCAN's split-off energies were typically 5% under the measured ones (in Carrier and Wei, arXiv:cond-mat/0403409), while its gaps are usually too narrow, and its spin splittings have had only one test against measurement (Sakano et al., arXiv:1205.3005)."}, "notes": ["The bands, and so the gap, were made self-consistent with spin–orbit coupling, with no atom moved.", "The crystal has an inversion, which with time reversal keeps every level twofold, so no band's spins are split.", "Coordinates of k are in the reciprocal axes of the conventional cell.", "The remaining notes are on the crystal's structure and ground state.", "r²SCAN+rVV10 puts Cu's and Ag's filled d levels too high, so such a compound's gap is typically 0.6 to 1.1 eV too narrow, and can close."], "caution": "Some of these results are doubtful; see the notes after them.", "structure": {"cell": {"a": 4.337, "b": 14.332, "c": 11.715}, "sites": [["Ba", "4c", 0, 0.2323, 0.25], ["La", "4a", 0, 0, 0], ["Cu", "4c", 0, 0.5278, 0.25], ["Te", "4c", 0, 0.9188, 0.25], ["Se", "8f", 0, 0.3701, 0.5797]], "relaxed_in": "r²SCAN+rVV10", "starting_structure": "a calculated one from the Open Quantum Materials Database"}, "values": {"r²SCAN_gap_without_the_coupling_eV": 1.27, "r²SCAN_gap_with_the_coupling_eV": 1.19, "valence_top_at": "Γ", "conduction_bottom_at": "zone-boundary point k = (0, 1, 0)", "valence_spin_splitting_meV": 0, "valence_spin_splitting_coefficient_α_eV_Å": 0, "conduction_spin_splitting_meV": 0, "conduction_spin_splitting_coefficient_α_eV_Å": 0}, "ground_state": {"method": "r²SCAN+rVV10", "program": "dft", "energy_above_hull_meV_per_atom": 27, "magnetic_order": "none"}, "notes_on_the_results": {"notes": ["Without the coupling, the valence edge at Γ has three levels within 222 meV. With it, the second pair of levels there lies 158 meV lower than the first, and the third 416 meV lower. The closest fit to one threefold level has a split-off energy of 300 meV. That doesn't count as a value, since without the coupling another level lies only 236 meV beyond them, and may be among those pairs.", "Without the coupling, the conduction edge isn't a threefold level that lies clear of the other bands, so it gets no split-off energy."]}, "run_times": {"this_property": ["r²SCAN single point, 2 runs (12 atoms): 10 s (24 k-points) and 23 s (108 k-points) on 4 vCPUs (AMD EPYC).", "r²SCAN single point with band energies (12 atoms, 24 k-points, bands at 57 k-points): 13 s on 16 vCPUs (AMD EPYC).", "r²SCAN single point with band energies (12 atoms, 24 k-points, bands at 8 k-points): 13 s on 4 vCPUs (AMD EPYC).", "r²SCAN+SOC single point with band energies (12 atoms, 24 k-points, with a search for the band edges over many further k-points): 25 s on 16 vCPUs (AMD EPYC).", "Together these used 13 vCPU-minutes."]}}